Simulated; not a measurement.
{"material": "amorphous Ge₄₈Se₂₃Te₂₁S₈", "family": "selector and phase-change alloys", "design": {"base": "Ge", "second": "S", "second_percent": 8, "third": "Te", "third_percent": 21, "fourth": "Se", "fourth_percent": 23}, "nominal_atomic_percent": {"Ge": 48.0, "S": 8.0, "Se": 23.0, "Te": 21.0}, "method": "A learned potential (a NEP) cooled 6 melts of about 100 atoms (starting temperature 1200 K) at 0.7 K/ps, under 0.3 GPa, and another, PET-MAD, annealed them. r²SCAN+rVV10 then relaxed each glass's atoms and volume at 0 K. The melts were cooled under a load, which was chosen to bring six trial glasses near their measured densities. So fast a quench leaves more disorder than a real glass has, and the composition may really crystallise or unmix. VASP then calculated the cells in r²SCAN+rVV10 at one k-point, without spin. A cell counts as relaxed if no force is over 0.15 eV/Å. A learned potential proposes how the ions follow a strain or a field, and directions in which it slides are pinned. That can leave one cell's modulus a fifth too high. The moduli are Voigt's averages, an upper bound. Neighbours are counted within 0.4 Å of the sum of their covalent radii but not across four-membered rings, and their means are over the atoms. The mean bond length averages each kind of bond's median. The formation energy is from the elements' crystals and molecules, whose runs had their own cutoff and k-meshes, with no correction. The electrons' responses are plain r²SCAN's. The spectrum is of independent electrons on a finer mesh, with the empty bands raised by HSE06's shift. Tauc's line is fitted where α is 100,000 to 400,000 per cm. The index is at 1550 nm, from that spectrum alone. The index leaves out the defects' absorption, below the Tauc gap or under 0.25 eV in r²SCAN. A nearly gapless cell's index can be a fifth from the others'.", "check_against_measurements": {"summary": "Against measurements on chalcogenide films and glasses, this method's mean error, and its root-mean-square error in a change, were: density 3% low and 4% (32 cases, and 1 with no value); Young's modulus 14% low and 20% (32 cases); index 7% high and 11% (18 cases); dielectric constant κ 4% high and 24% (8 cases, and 2 with no value); Tauc gap 22% low and 29% (27 cases). Over amorphous materials of all sorts, they were 1% high and 2% for 50 bond lengths, and 1% high and 13% for 53 coordination numbers. Between like materials the Tauc gap did no better than predicting no change. There were too few cases to judge dielectric constant κ. No formation energy or thermal conductivity was compared.", "properties": {"density": {"bar": "met", "least_change_taken_as_resolved": "10%"}, "Young's modulus": {"bar": "missed, with an error in a change of 20%, against a bar of 13% and 44% for predicting no change", "least_change_taken_as_resolved": "22%"}, "refractive index": {"bar": "missed, with an error in a change of 11%, against a bar of 3.5% and 22% for predicting no change", "least_change_taken_as_resolved": "13%"}, "mean bond length": {"bar": "missed, with an error in a change of 2.7% among films, against a bar of 2% and 22% for predicting no change", "least_change_taken_as_resolved": "4%"}, "mean coordination number": {"bar": "missed, with an error in a change of 13% (15% among films), against a bar of 10% and 69% for predicting no change", "least_change_taken_as_resolved": "17%"}}, "failed": {"Tauc gap, between like materials": "an error in a change of 29%, against a bar of 9% and 24% for predicting no change"}}, "remarks": ["Tauc's line is fitted to the cells' mean r²SCAN spectrum of independent electrons, raised by that much, where α is 100,000 to 400,000 cm⁻¹."], "density_g_per_cm3": {"mean": 4.941, "standard_error": 0.026, "cells": 6}, "youngs_modulus_gpa": {"mean": 29.334, "standard_error": 0.831, "cells": 6}, "refractive_index": {"mean": 3.855, "standard_error": 0.093, "cells": 4}, "static_dielectric_constant": {"mean": 23.28, "standard_error": 1.018, "cells": 4}, "tauc_gap_ev": {"mean": 0.657, "standard_error": 0.059, "cells": 4}, "mean_coordination": {"mean": 2.973, "standard_error": 0.011, "cells": 6}, "mean_bond_length_angstrom": {"mean": 2.555, "standard_error": 0.006, "cells": 6}, "formation_energy_ev_per_atom": {"mean": -0.06, "standard_error": 0.001, "cells": 6}, "reuss_lower_bound_on_youngs_modulus_gpa": 27.112, "neighbours": {"Ge": {"Ge": {"number": 0.896, "median_distance_angstrom": 2.558}, "S": {"number": 0.413, "median_distance_angstrom": 2.339}, "Se": {"number": 1.135, "median_distance_angstrom": 2.473}, "Te": {"number": 1.097, "median_distance_angstrom": 2.72}}, "S": {"Ge": {"number": 2.479, "median_distance_angstrom": 2.339}}, "Se": {"Ge": {"number": 2.37, "median_distance_angstrom": 2.473}}, "Te": {"Ge": {"number": 2.508, "median_distance_angstrom": 2.72}}}, "spectrum": {"note": "Near and below the gap it includes the defect states that so fast a quench leaves.", "photon_energy_ev": [0.2, 0.7, 1.2, 1.7, 2.2, 2.7, 3.2, 3.7], "epsilon_2": [0.0, 0.293, 4.431, 7.383, 9.031, 11.362, 13.004, 13.464]}, "notes_on_the_results": {"remarks": ["HSE06's highest filled and lowest empty levels at Γ, which may be a defect's, lie 0.79, 0.82, 1.15, 1.14 eV apart in the cells. It puts the six levels on each side of the gap 0.34 eV further apart, on average, than r²SCAN does.", "The cells' own indices are 3.803, 4.087, 3.638, 3.882, and those cells' mean density is 4.922 g/cm³.", "These cells' mean spectrum absorbs at the index's wavelength (α is about 8,000 cm⁻¹), so that figure is the real part."]}, "run_times": ["melt and quench on a learned NEP in LAMMPS, and an anneal on PET-MAD-S 1.6, 6 runs (100 atoms): 1,401 to 1,432 s each on 4 vCPUs (AMD EPYC).", "r²SCAN+rVV10 relaxation in VASP, 6 runs (100 atoms): 468 to 1,188 s each on 16 vCPUs (AMD EPYC, Intel Xeon).", "r²SCAN response to a field in VASP, 4 runs (100 atoms): 1,997 to 2,566 s each on 16 vCPUs (AMD EPYC).", "r²SCAN+rVV10 force constants in VASP, 4 runs (100 atoms): 430 to 620 s each on 16 vCPUs (AMD EPYC, Intel Xeon).", "r²SCAN+rVV10 elastic constants in VASP, 6 runs (100 atoms): 687 to 1,307 s each on 16 vCPUs (AMD EPYC, Intel Xeon).", "HSE06 levels in VASP, 4 runs (100 atoms): 132 to 246 s each on 16 vCPUs (AMD EPYC, Intel Xeon).", "r²SCAN optical spectrum in VASP, 4 runs (100 atoms): 458 to 880 s each on 16 vCPUs (AMD EPYC)."]}